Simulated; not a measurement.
{"formula": "GaSe", "space_group": "P6_3mc", "property": "point defect", "of": {"defect": "Se vacancy", "site": ["Se", "2b", "1/3", "2/3", 0.6116]}, "method": {"name": "DD-RSH-CAM supercell at one k-point, with the atoms held where r²SCAN+rVV10 left them after a search in PBEsol, and corrected for its size", "program": "VASP 6.6.1, with our DFT code for the band gap and the permittivities, and pydefect 0.10.1 for the correction", "known_error": "Seven anion vacancies' levels were 0.2 eV from measured ones on average."}, "notes": ["The exact exchange is cut off at 9.5 Å, the radius of a sphere of the supercell's volume, but the nearest images lie only 11.3 Å apart. A bond's or an ion's electrons spread over an Å or two, so they partly exchange with their own copies, which lowers the valence band, and can put a level in DD-RSH-CAM too high in the gap by perhaps 0.2 eV.", "The remaining notes are on the crystal's structure and ground state.", "The gap in r²SCAN+rVV10 is typically 20 to 30% too narrow, by our tests."], "caution": "Some of these results are doubtful; see the notes after them.", "structure": {"cell": {"a": 3.755, "c": 32.175}, "sites": [["Ga", "2a", 0, 0, 0], ["Ga", "2a", 0, 0, 0.0756], ["Ga", "2b", "1/3", "2/3", 0.2496], ["Ga", "2b", "1/3", "2/3", 0.3252], ["Se", "2a", 0, 0, 0.2137], ["Se", "2a", 0, 0, 0.3612], ["Se", "2b", "1/3", "2/3", 0.464], ["Se", "2b", "1/3", "2/3", 0.6116]], "relaxed_in": "r²SCAN+rVV10", "starting_structure": "a measured one from the Crystallography Open Database"}, "values": {"stable_charges": null, "transition_levels": null}, "ground_state": {"method": "r²SCAN+rVV10", "program": "our DFT code", "energy_above_hull_meV_per_atom": 0, "magnetic_order": "none"}, "notes_on_the_results": {"notes": ["Charges from +2 to −2 were calculated, in a supercell of 144 atoms whose images lie 11.3 Å apart. There, at one mean-value k-point, away from Γ, VASP relaxed 17 defect structures with PBEsol, and then, with r²SCAN+rVV10, the best at each charge that the defect held. A relaxation stops, often at its first step in the second functional, once it is predicted to gain under 4 meV more in the first or 8 meV in the second, and that gain is counted. One that runs out of steps may have up to 50 meV left. The size correction (after Kumagai and Oba) uses a static permittivity taken as 6.0 to 10.3 by axis. In our DFT code's perturbation theory with r²SCAN a polar vibration is too near zero in frequency to fix the permittivity, and that vibration is taken as real and very soft. Of three sites it is on the one that is lowest at a charge of 0, by 0.00 and 0.00 eV in PBEsol. Its other charges were started only there, and on another site its levels may differ. Of the four sites that Se has, only three were calculated.", "VASP then ran DD-RSH-CAM on three of the defect's structures and on the perfect cell, with the atoms held. Those are the states that were stable in r²SCAN or might become so, and the hybrid hasn't tested any other charge. The valence-band top is the perfect cell's highest level, moved by r²SCAN's step from its k-point to the true top, and the gap of 2.2 eV is DD-RSH-CAM's by our DFT code. DD-RSH-CAM's share of exact exchange falls from 100% at short range to 15% at long range, which is the inverse of the crystal's electronic permittivity, and is half way between at 0.4 Å.", "Its levels in DD-RSH-CAM aren't settled, since the exact exchange reaches too far for a supercell of this shape.", "Counting from the valence-band top, the study from r²SCAN+rVV10's energies, in HSE06's gap of 1.9 eV, has (0/−1) at 1.04 eV; (−1/−2) at 1.25 eV. That puts (0/−1) 0.82 eV and (−1/−2) 0.61 eV below HSE06's conduction-band bottom.", "These further numbers aren't settled. By DD-RSH-CAM's own states, at 0, −1 and −2, (0/−1) lies 0.68 eV below the conduction-band bottom, and (−1/−2) lies 0.27 eV below the conduction-band bottom."]}, "run_times": {"this_property": ["Our DFT code, r²SCAN DFPT permittivity and Born charges with their ground state (16 atoms, 64 k-points, 288-point k-mesh for the density and further k-points of its own for the field's response): 2.4 min on 16 vCPUs (AMD EPYC).", "Our DFT code, RPA@r²SCAN dielectric matrix at one q-point with its ground state (16 atoms, 4 k-points, 1,639 empty bands, 150 eV screening cutoff): 2.0 min on 16 vCPUs (Intel Xeon).", "Our DFT code, DD-RSH-CAM single point (16 atoms, 49 k-points): 1.8 min on 16 vCPUs (Intel Xeon).", "Our DFT code, DD-RSH-CAM's screened stand-in single point with band energies (16 atoms, 49 k-points, bands at 3 k-points): 2.8 min on 16 vCPUs (Intel Xeon).", "Our DFT code, r²SCAN single point, 2 runs (16 atoms): 11 s (36 k-points) and 18 s (200 k-points) on 4 vCPUs (AMD EPYC).", "Our DFT code, r²SCAN single point with band energies, 2 runs (16 atoms, 36 k-points): 21 s (bands at 42 k-points) and 29 s (bands at 3 k-points) on 4 vCPUs.", "Our DFT code, HSE06 single point with band energies (16 atoms, 49 k-points, bands at 3 k-points): 3.7 min on 16 vCPUs (Intel Xeon).", "Our DFT code, r²SCAN single point with band energies (16 atoms, 64 k-points, bands at 4 k-points): 18 s on 4 vCPUs (Intel Xeon 6975P-C).", "Our DFT code, r²SCAN DFPT Γ-point phonons, permittivity and Born charges with their ground state (16 atoms, 64 k-points, 288-point k-mesh for the density and further k-points of its own for the field's response): 3.0 min on 16 vCPUs (AMD EPYC).", "pydefect, finite-size charge corrections, 15 runs: 2 to 3 s each on 4 vCPUs, summing to 35 s.", "Its runs, timed or not, include those on the perfect crystal, and the semilocal search for the defect's structures."]}}